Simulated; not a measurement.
{"material": "amorphous Zn₄₁In₂₈Sn₂₄W₇ oxide", "nominal_atomic_percent": {"In": 11.11, "O": 60.32, "Sn": 9.52, "W": 2.78, "Zn": 16.27}, "how_its_cells_were_made": "The learned potential PET-MAD-S 1.6 cooled 6 melts of about 99 atoms (starting temperature 3100 to 3600 K) at 73 to 200 K/ps, with its pressure corrected to DFT's, to 45% of their starting temperature, and then to 300 K in a few ps. VASP, in r²SCAN+rVV10 without spin, then relaxed each glass's atoms and volume at 0 K. Springs kept the hot anions from pairing. So fast a quench leaves more disorder than a real glass has, and the composition may really crystallise or unmix.", "cell": "Number 3 of 6. One cell's values scatter about the glass's.", "atoms_in_the_cell": {"In": 10, "O": 58, "Sn": 9, "W": 3, "Zn": 16}, "structure": {"method": "A learned potential's quench, last relaxed in r²SCAN+rVV10 by our DFT code.", "cubic_cell_side_angstrom": 10.707, "positions_angstrom": {"In": [[4.1, 0.11, 10.1], [7.41, 10.53, 10.47], [7.44, 5.61, 7.95], [2.31, 3.06, 5.6], [7.53, 6.16, 0.89], [0.42, 5.65, 8.12], [9.22, 2.74, 8.62], [4.91, 8.11, 1.08], [5.86, 2.88, 9.13], [2.04, 2.36, 1.24]], "O": [[9.15, 9.5, 10.39], [3.6, 9.8, 1.15], [7.41, 9.21, 4.46], [7.58, 4.16, 4.73], [1.18, 9.43, 7.0], [3.5, 6.75, 5.95], [0.05, 1.13, 8.4], [8.2, 2.49, 6.67], [2.42, 1.44, 6.94], [10.61, 6.26, 10.13], [5.74, 1.32, 10.6], [0.26, 2.51, 5.92], [4.91, 9.59, 6.13], [2.69, 8.53, 4.0], [9.35, 2.11, 3.61], [10.0, 7.56, 7.87], [10.24, 7.99, 4.99], [4.39, 3.24, 5.12], [5.42, 6.01, 4.32], [7.73, 6.72, 9.65], [6.65, 1.08, 5.14], [7.0, 10.53, 2.03], [0.29, 3.68, 9.24], [10.52, 4.96, 4.3], [5.33, 6.81, 8.18], [8.17, 7.04, 2.98], [9.46, 4.71, 7.17], [3.31, 6.93, 0.4], [5.72, 9.32, 9.89], [7.66, 6.85, 6.23], [7.33, 9.3, 7.51], [2.02, 4.52, 0.87], [2.28, 6.59, 8.43], [0.08, 3.28, 1.73], [2.5, 1.46, 10.12], [1.13, 0.07, 4.64], [4.29, 4.34, 9.45], [7.93, 1.04, 8.82], [3.65, 9.7, 8.39], [7.61, 3.92, 9.33], [4.42, 0.8, 3.34], [8.85, 1.64, 0.68], [0.52, 6.52, 2.11], [7.07, 8.23, 1.18], [1.13, 8.91, 10.08], [3.0, 5.82, 3.24], [9.31, 10.44, 6.29], [5.55, 5.9, 1.31], [4.16, 3.09, 1.45], [5.04, 8.32, 3.26], [8.7, 4.54, 1.41], [1.38, 0.53, 2.05], [5.75, 4.4, 7.21], [6.94, 2.68, 2.35], [2.33, 4.24, 7.28], [2.14, 3.15, 3.51], [9.53, 9.61, 2.63], [5.56, 1.57, 7.47]], "Sn": [[0.53, 0.54, 6.51], [1.19, 4.79, 2.8], [3.95, 5.01, 0.61], [9.42, 3.65, 5.4], [5.42, 8.73, 7.92], [3.86, 5.52, 7.7], [6.22, 2.98, 5.81], [8.94, 8.37, 6.43], [7.51, 0.54, 6.91]], "W": [[7.86, 9.04, 2.74], [8.67, 2.78, 2.0], [3.95, 7.02, 4.21]], "Zn": [[1.74, 2.48, 8.63], [10.55, 0.53, 3.31], [9.36, 7.74, 9.71], [1.25, 8.76, 5.18], [4.17, 2.91, 3.32], [2.06, 8.49, 8.38], [3.95, 0.36, 6.88], [10.03, 6.84, 3.55], [1.4, 7.07, 0.36], [10.55, 4.55, 0.23], [10.51, 10.29, 9.42], [5.55, 10.23, 4.4], [5.59, 1.32, 1.86], [1.66, 9.95, 0.76], [7.28, 6.1, 4.5], [2.89, 10.32, 3.2]]}}, "density": {"method": "The volume that VASP's r²SCAN+rVV10 gave after the learned potential's quench.", "known_error": "It was 4% from the measured density (root mean square) in 45 oxide glasses and dense films.", "g_per_cm3": 6.42}, "thermal_conductivity": {"method": "Calculated by the harmonic theory of Allen and Feldman, in r²SCAN+rVV10 without spin, by our plane-wave PAW DFT code. That relaxed the cell's atoms again at its volume, to 0.003 eV/Å, and found its force constants by perturbation theory, at 500 eV and Γ. They were interpolated to 4×4×4 wavevectors, with the long-ranged forces of the Born charges. A mode's diffusivity sums its couplings to the others by the heat flux, and we gave that sum's delta function a Gaussian's standard deviation of 1 meV, which is four spacings of the lower half of the modes. The modes have Bose–Einstein statistics, and the structure is frozen at every temperature. Anharmonicity, the long free paths of sound waves, any electrons' heat and a film's interfaces are left out.", "known_error": "It usually reads low, and it failed its check on films. For about 55 bulk oxide glasses at room temperature, it gave a median 0.8 of the measured value, and 0.65 to 1.1 for eight in ten. About a quarter of those were measured as diffusivities, which we multiplied by our own heat capacities. For 19 oxide and nitride films the median was 0.8 too, but that range was 0.5 to 1.6, and it predicted the changes between one laboratory's films no better than assuming none. In–Zn and In–Ga–Zn oxides read 0.45 to 0.75, and no oxide of Hf or Zr could be checked. Other temperatures are nearly unchecked, and the cold values can be much lower still, as Si₃N₄'s was at 100 K.", "at_300_k_w_per_m_k": 0.714, "along_x_y_and_z_at_300_k_w_per_m_k": [0.718, 0.742, 0.682], "by_temperature_w_per_m_k": {"100 K": 0.419, "150 K": 0.539, "200 K": 0.62, "250 K": 0.675, "300 K": 0.714, "400 K": 0.761, "500 K": 0.787, "600 K": 0.802}}, "dielectric_response": {"method": "Perturbation theory in r²SCAN+rVV10 by our DFT code, on a shifted 2×2×2 mesh, with the ions' part from the harmonic modes at Γ. One soft mode can dominate that part in a cell.", "known_error": "These weren't themselves checked against measurements. In 356 oxide cells both constants were a median 2% above those of a method in VASP, whose static constant erred by about 25% against measured oxides. That one was 1.6 to 1.8 times too high for five of nine films with much La or Zr, and only 0.4 to 0.6 of the four highest measured constants, those of Nb₂O₅, SrTa₂O₆, LaLuO₃ and a bismuth borate.", "electronic_dielectric_constant": 4.29, "static_dielectric_constant": 16.1, "mean_born_charges_e": {"In": 3.29, "O": -2.07, "Sn": 4.06, "W": 5.36, "Zn": 2.17}}, "notes_on_the_results": {"remarks": ["1 of the 6 melts showed Bragg peaks at first, and ended amorphous only when cooled again, faster."]}, "run_times": ["r²SCAN+rVV10 relaxation, perturbation theory with a field and Allen–Feldman sums in our DFT code (96 atoms): 605 s on 16 vCPUs (AMD EPYC)."]}